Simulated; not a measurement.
{"formula": "LaCoPdGe2", "space_group": "I-4m2", "property": "altermagnetism and spin splitting", "method": {"name": "r²SCAN", "program": "dft", "known_error": "Its classing of a given order agreed with a second analysis for all 137 antiferromagnets in our tests, so it is as sure as the calculated order and structure."}, "notes": ["The remaining notes are on the crystal's structure and ground state.", "r²SCAN can give a metal moments that are too large, or that the real one lacks, and can choose the wrong order."], "values": {"is_altermagnet": false, "largest_spin_moment_within_a_sphere_μB": 1.68}, "structure": {"cell": {"a": 4.263, "c": 10.25}, "sites": [["La", "2a", 0, 0, 0], ["Co", "2c", 0, 0.5, 0.25], ["Pd", "2d", 0, 0.5, 0.75], ["Ge", "4e", 0, 0, 0.3722]], "relaxed_in": "r²SCAN", "starting_structure": "a calculated one from the Alexandria database"}, "ground_state": {"method": "r²SCAN", "program": "dft", "energy_above_hull_meV_per_atom": 0, "magnetic_order": "antiferromagnetic"}, "notes_on_the_results": {"notes": ["In the calculated order, spins are opposed in all of the Co–Co pairs at 4.26 Å and in half at 5.95 Å. The real crystal's pattern can be another.", "It isn't an altermagnet, since a translation takes one spin's atoms to the other's, which makes the two spins' bands the same at every k-point. None of the orders that were searched is one."]}}